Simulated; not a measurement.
{"formula": "TlSnF7", "space_group": "P2_1/c", "property": "effective masses", "method": {"name": "r²SCAN without spin–orbit coupling or phonons, as the bare bands' conductivity masses, averaged over each edge's carriers at 300 K", "program": "The DFT code and BoltzTraP2 26.3.1", "known_error": "We have no test on bands as narrow as its holes', whose masses depend strongly on the functional, and whose real carriers often hop as small polarons, while in our tests the electrons' masses of 12 semiconductors were 8% off HSE06's."}, "notes": ["A carrier's mass is the harmonic mean over directions.", "The distance to the next band is the least at one k-point, among the states within 0.1 eV of the edge.", "A density-of-states mass gives the effective density of states at 300 K, and can lie under the conductivity mass where a band isn't parabolic.", "Spin–orbit coupling on its heavy atoms can change the masses markedly.", "Values are capped at 50 mₑ. A heavier mass is only rough, and the interpolation's noise can make it far too light.", "Coordinates of k are in the reciprocal axes of the conventional cell.", "The remaining notes are on the crystal's structure and ground state.", "The gap of a halide in r²SCAN is typically 25 to 35% too narrow, by our tests."], "values": {"electron_mass_mₑ": 0.43, "electron_masses_by_direction_mₑ": {"at 4° from the normal to the bc plane": 0.4, "at 4° from c": 0.43, "along b": 0.45}, "electron_density_of_states_mass_mₑ": 0.42, "effective_density_of_conduction_states_at_300_K_per_cm3": 6.8e+18, "conduction_bottom_at": "Γ", "distance_to_the_next_conduction_band_eV": 1.19, "hole_mass_mₑ": "over 50", "hole_masses_by_direction_mₑ": {"at 12° from c": 41, "along b": 44, "at 12° from the normal to the bc plane": "over 50"}, "hole_density_of_states_mass_mₑ": 30, "effective_density_of_valence_states_at_300_K_per_cm3": 4e+21, "valence_top_at": "zone-boundary point k = (0.5, 0, 0)", "distance_to_the_next_valence_band_eV": 0.0}, "structure": {"cell": {"a": 8.75, "b": 5.446, "c": 11.926, "beta": 117.52}, "sites": [["Tl", "4e", 0.1855, 0.24, 0.2644], ["Sn", "4e", 0.271, 0.7391, 0.0428], ["F", "4e", 0.0183, 0.7441, 0.9505], ["F", "4e", 0.0394, 0.6051, 0.7297], ["F", "4e", 0.2646, 0.5463, 0.1819], ["F", "4e", 0.2642, 0.0755, 0.4574], ["F", "4e", 0.2827, 0.0315, 0.1436], ["F", "4e", 0.2922, 0.5618, 0.4137], ["F", "4e", 0.4764, 0.2071, 0.3666]], "relaxed_in": "r²SCAN", "starting_structure": "a calculated one from the Materials Project"}, "ground_state": {"method": "r²SCAN", "program": "dft", "energy_above_hull_meV_per_atom": 0, "magnetic_order": "none"}, "notes_on_the_results": {"notes": ["The valence band comes within 0.02 eV of its top at Γ too.", "Holes, whose edge lies at the zone-boundary point k = (0.5, 0, 0): 41.1 mₑ at 12° from c, 44.0 along b and 83 at 12° from the normal to the bc plane, with a harmonic mean of 51. Their band comes within 0.02 eV of that edge at Γ, where the gap counts as direct. Their density-of-states mass, with all bands and valleys, is 29.5 mₑ. At the edge's own wavevector, the next band lies 0.05 eV lower. Among the states within 0.1 eV of the edge, that vertical distance falls to zero.", "The interpolation failed our checks on a uniform k-mesh of 120 points, so these masses are from one of 280, with any finer points near the band edges."]}, "run_times": {"this_property": ["r²SCAN single point with band energies, 11 runs (36 atoms, 24 k-points): from 18 s (bands at 39 k-points) to 87 s (bands at 320 k-points) on 16 vCPUs (AMD EPYC), summing to 8.8 min.", "r²SCAN single point with band energies, 2 runs (36 atoms, 24 k-points, bands at 1 k-point): 18 s each on 4 vCPUs (AMD EPYC).", "BoltzTraP2, band interpolation and Boltzmann transport (36 atoms, 24 bands, 242 irreducible k-points): 7 s on 4 vCPUs (Intel Xeon).", "BoltzTraP2, band interpolation and Boltzmann transport (36 atoms, 24 bands, 1,021 irreducible k-points): 66 s on 32 vCPUs (AMD EPYC).", "Together these used 3.0 vCPU-hours."]}}